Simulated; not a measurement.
{"formula": "Sc2Pt9Au", "space_group": "P4/mmm", "property": "relaxed structure and formation energy", "method": {"name": "r²SCAN", "program": "our DFT code", "known_error": "On alloys and other crystals with few anions or none in our tests, it missed measured formation enthalpies by 0.05 eV per atom and volumes by 1.5% on average. Its competing phases and elements may have used any of our builds. Put on one zero, their energies agreed within 0.13 meV per atom in nine of ten, but about one magnetic run in fifty ended in another state."}, "notes": ["A learned potential took the relaxation's first steps, and DFT finished it. No distortion of lower symmetry was looked for, except any that an order of spins or orbitals brings, so the crystal may be unstable against one.", "The values with spin–orbit coupling rest on a further run, with no atom moved. All the others leave it out. In our tests on six compounds, our DFT code and VASP differed by 0.01 eV per atom on average in the coupling's effect on the formation energy.", "The hull is built from a list of measured and predicted phases of these elements, in the same method. Most of those were relaxed by a learned potential and then loosely by DFT, which in a few left the potential's cell as it was.", "In our tests the cohesive energies of 22 transition metals missed by 0.4 eV per atom on average, and a compound carries its elements' errors in proportion.", "The states at the Fermi level are averaged over about 0.1 eV.", "A label such as Pt1 counts that element's sites, in the structure's order.", "The formation energy is relative to hcp Sc (ferromagnetic in r²SCAN, unlike the real metal; the moments lower that metal by about 40 meV per Sc atom), fcc Pt and fcc Au.", "Our list of phases has no other structure of this formula, so none was compared."], "values": {"formation_energy_eV_per_atom": -0.735, "energy_above_hull_meV_per_atom": 20, "cohesive_energy_eV_per_atom": 5.95, "band_gap_eV": 0.0, "states_at_fermi_level_per_eV_per_atom": 0.87, "unenhanced_sommerfeld_coefficient_mJ_per_K2_per_mol_of_atoms": 2.06, "density_g_per_cm3": 17.92, "volume_Å3_per_atom": 15.77, "magnetic_order": "none", "formation_energy_with_spin_orbit_eV_per_atom": -0.71, "band_gap_with_spin_orbit_eV": 0.0, "states_at_fermi_level_with_spin_orbit_per_eV_per_atom": 0.9, "dimensions_of_bonding": 3, "is_polar": false, "nearest_neighbours_Å": {"Sc–Pt": 2.77, "Pt–Au": 2.8, "Pt–Pt": 2.8}, "neighbours": {"Sc": "12 Pt (4 at 2.77, 4 at 2.80 and 4 at 2.83 Å) [cuboctahedron]", "Pt1": "4 Au at 2.80 Å and 8 Pt at 2.86 Å [cuboctahedron]", "Pt2": "8 Pt at 2.80 Å and 4 Sc at 2.83 Å [cuboctahedron]", "Pt3": "8 Pt at 2.80 Å and 4 Sc at 2.80 Å [cuboctahedron]", "Pt4": "2 Sc at 2.77 Å, 8 Pt (6 at 2.80 and 2 at 2.86 Å) and 2 Au at 2.86 Å [cuboctahedron]", "Au": "12 Pt (4 at 2.80 and 8 at 2.86 Å) [cuboctahedron]"}, "shortest_distances_of_other_pairs_Å": {"Sc–Sc": 3.96, "Au–Au": 3.96}, "lowest_mixture_of_other_formulas": [{"formula": "ScPt3", "space_group": "Pm-3m", "share_of_atoms": 0.467, "formation_energy_eV_per_atom": -1.119, "structure_is_from": "the Materials Project"}, {"formula": "ScPt8", "space_group": "I4/mmm", "share_of_atoms": 0.45, "formation_energy_eV_per_atom": -0.518, "structure_is_from": "OQMD"}, {"formula": "Au", "share_of_atoms": 0.083}], "energy_above_that_mixture_meV_per_atom": 20}, "structure": {"cell": {"a": 3.964, "c": 12.048}, "sites": [["Sc", "2g", 0, 0, 0.3323], ["Pt", "1c", 0.5, 0.5, 0], ["Pt", "2e", 0, 0.5, 0.5], ["Pt", "2h", 0.5, 0.5, 0.3359], ["Pt", "4i", 0, 0.5, 0.1713], ["Au", "1a", 0, 0, 0]], "relaxed_in": "r²SCAN", "before_relaxation": {"source": "a calculated one from the Alexandria database", "space_group": "P4/mmm", "cell": {"a": 3.997, "c": 12.142}, "sites": [["Sc", "2g", 0, 0, 0.3327], ["Pt", "1c", 0.5, 0.5, 0], ["Pt", "2e", 0, 0.5, 0.5], ["Pt", "2h", 0.5, 0.5, 0.336], ["Pt", "4i", 0, 0.5, 0.1714], ["Au", "1a", 0, 0, 0]]}}, "notes_on_the_results": {"notes": ["No lower state came from starting with parallel or opposed spins."]}, "run_times": {"relaxation_and_ground_state": ["The learned potential PET-MAD, first guess at the structure, which DFT may not use (12 atoms): 16 s on 4 vCPUs (Intel Xeon).", "Our DFT code, r²SCAN single point, 20 runs (12 atoms): from 13 s to 45 s (both of those: 243 k-points, spin-polarised, light settings) on 4 vCPUs (Intel Xeon), summing to 11 min.", "Our DFT code, r²SCAN single point, 3 runs (12 atoms, 243 k-points, spin-polarised, light settings): 10 to 27 s each on 16 vCPUs, summing to 53 s.", "Our DFT code, r²SCAN relaxation, 2 runs (12 atoms, 5 steps): 7 s (196 k-points) and 14 s (486 k-points) on 16 vCPUs.", "Our DFT code, r²SCAN single point with band energies (12 atoms, 256 k-points, bands at 126 k-points): 11 s on 16 vCPUs (Intel Xeon).", "Our DFT code, r²SCAN single point with density of states (12 atoms, 150 k-points, 1,200-point k-mesh for the density of states): 17 s on 16 vCPUs (Intel Xeon).", "Our DFT code, r²SCAN+SOC single point with density of states (12 atoms, 150 k-points, 1,200-point k-mesh for the density of states): 33 s on 16 vCPUs (AMD EPYC).", "Together these used 82 vCPU-minutes."]}}